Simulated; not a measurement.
{"material": "Tl(0001) on LaGaO₃(100) (orthorhombic perovskite structure)", "family": "metal films on oxides and halides", "design": {"metal": "Tl(0001)", "substrate": "LaGaO3(100)"}, "interface": "Tl(0001) on LaGaO₃(100) (orthorhombic perovskite structure)", "metal_structure": "hcp", "model": "A clean film on a clean face, at 0 K. It is strained to a common cell with at least six of its atoms to a layer, and never to a smaller one or a multiple of that, even where the two lattices match, so it usually meets the face at many different sites. The work of adhesion is the work to part them, or twice the metal's surface energy if that is less. The contact angle follows from it by the Young–Dupré equation.", "method": "r²SCAN+rVV10 with PAW at 450 eV, in the DFT code. The learned potential PET-MAD searched for the face's reconstruction and the film's placing, and DFT relaxed the lowest that it found, with the ceramic's lower half held and the film's outer layers rigid. There is no dipole correction. Each material's crystal and surface energy, and an insulator's band edges, were calculated once beforehand, and aren't among this design's timed runs.", "check_against_measurements": {"summary": "The work of adhesion was compared with published wetting, mostly read at second hand (Harding 1970, Ogino 1973, Li 1992, Gladkikh 2015, and others). Nearly all is of liquid drops, whose works were divided by 0.78, the median ratio of the liquids' measured tensions to the calculated surface energies. On 46 pairs, changes were 0.73 J/m² off, against 0.84 for predicting none, but changes of substrate alone were no better than predicting none, and Fe, Co and Ni on silica came out about 1 J/m² too low. So the least change is supported only for a change of metal. A single contact angle, fitted to all pairs, does better, at 0.60. Pairs that reacted in the laboratory were left out, though some are allowed here, such as Ti on MgO. The angle was not scored, and the height and the barrier are unchecked. Three pairs that were found later, on Y₂O₃ and BaTiO₃, were missed by 0.4 to 0.6 J/m², and leave those figures nearly as they are. Only 16 of the listed crystals were compared, so the rest are unchecked, as are films of Sb, Bi and compounds.", "properties": {"work of adhesion": {"bar": "missed, with an error in a change of 0.73 J/m² where at most 0.45 was allowed, and 73% of signs right where 80% were needed", "least_change_taken_as_resolved": "0.8 J/m²"}}, "failed": {"a work of adhesion's change between two substrates": "an error in a change of 0.68 J/m², against a bar of 0.45 and 0.60 for predicting no change"}}, "known_limit": "The work to part is the strained film's, while the metal's surface energy is the unstrained one. The contact angle, the cap on the work of adhesion and any interface energy therefore mix the two, and may be biased where the strain changes the film's area by over 5%, as it does in this cell. The size of that bias wasn't calculated.", "warnings": ["To fit the cell, the film is strained by over 7% in one direction, far more than a thick film would hold. The work to part is that strained film's, while the metal's surface energy, which sets the contact angle and caps the work of adhesion, is the unstrained one."], "work_of_adhesion_J_per_m2": 0.56, "work_to_part_J_per_m2": 0.56, "work_to_part_before_sides_relax_J_per_m2": 0.62, "work_to_part_by_PET_MAD_J_per_m2": 0.42, "given_back_as_sides_relax_J_per_m2": {"film": 0.02, "ceramic": 0.04}, "contact_angle_degrees": 79, "metal_surface_energy_J_per_m2": 0.47, "ceramic_surface_energy_mean_of_both_faces_J_per_m2": 1.59, "first_layer_above_highest_ceramic_atom_angstrom": 2.41, "first_layer_to_nearest_ceramic_atom": {"Tl–O": {"least_angstrom": 2.62, "mean_angstrom": 3.01, "film_atoms": 11, "film_atoms_near_the_least": 6, "near_means_within_angstrom": 0.35}, "Tl–La": {"least_angstrom": 3.49, "mean_angstrom": 3.87, "film_atoms": 11, "film_atoms_near_the_least": 5, "near_means_within_angstrom": 0.35}, "Tl–Ga": {"least_angstrom": 3.4, "mean_angstrom": 3.95, "film_atoms": 11, "film_atoms_near_the_least": 3, "near_means_within_angstrom": 0.35}}, "in_the_top_angstrom_of_a_cell_of_the_bare_face": "3 O and 1 La", "area_angstrom2": 128.1, "film_principal_strains": [0.0842, 0.0192], "angle_as_laid_between_film_shortest_in_plane_bond_and_face_shortest_repeat_degrees": 11.4, "k_mesh": [3, 2, 1], "electron_barrier_with_HSE06_edges_eV": 1.79, "ceramic_HSE06_gap_on_its_mesh_eV": 5.53, "barrier_range_over_the_middle_atoms_eV": 0.51, "barrier_definition": "The bulk's HSE06 conduction edge, lined up on the electrostatic potential at the slab's middle atoms, less the slab's r²SCAN+rVV10 Fermi level. The range is the span of those atoms' line-ups. That span is between single sites of a thin, relaxed slab, and isn't the mean's error. In 173 test designs the innermost atoms alone moved the mean by at most about 0.25 eV.", "bulk_HSE06_and_r2SCAN_edges_seconds_on_16_CPUs": 175, "crystals": ["LaGaO₃ is indexed in Pnma, with a = 5.481 Å, b = 7.755 Å, c = 5.508 Å, as DFT relaxed it. It started from the Crystallography Open Database's entry 1526869, which PET-MAD relaxed first."], "structure_relaxed_by_PET_MAD": {"cell_angstrom": [[-7.755, 5.508, 0.0], [-7.755, -11.015, 0.0], [0.0, 0.0, 31.867]], "elements": ["O", "O", "O", "O", "O", "O", "La", "La", "La", "O", "O", "O", "Ga", "Ga", "Ga", "Ga", "Ga", "Ga", "O", "O", "O", "La", "La", "La", "O", "O", "O", "O", "O", "O", "O", "O", "O", "O", "O", "O", "La", "La", "La", "O", "O", "O", "Ga", "Ga", "Ga", "Ga", "Ga", "Ga", "O", "O", "O", "La", "La", "La", "O", "O", "O", "O", "O", "O", "O", "O", "O", "O", "O", "O", "La", "La", "La", "O", "O", "O", "Ga", "Ga", "Ga", "Ga", "Ga", "Ga", "O", "O", "O", "La", "La", "La", "O", "O", "O", "O", "O", "O", "O", "O", "O", "O", "O", "O", "La", "La", "La", "O", "O", "O", "Ga", "Ga", "Ga", "Ga", "Ga", "Ga", "O", "O", "O", "La", "La", "La", "O", "O", "O", "O", "O", "O", "Tl", "Tl", "Tl", "Tl", "Tl", "Tl", "Tl", "Tl", "Tl", "Tl", "Tl", "Tl", "Tl", "Tl", "Tl", "Tl", "Tl", "Tl", "Tl", "Tl", "Tl", "Tl", "Tl", "Tl", "Tl", "Tl", "Tl", "Tl", "Tl", "Tl", "Tl", "Tl", "Tl", "Tl", "Tl", "Tl", "Tl", "Tl", "Tl", "Tl", "Tl", "Tl", "Tl", "Tl"], "positions_angstrom": [[-11.711, -3.77, 5.5], [-3.956, 1.738, 5.5], [-3.956, -3.77, 5.5], [-7.678, -9.276, 5.5], [-7.678, 1.739, 5.5], [-7.678, -3.769, 5.5], [-9.695, -2.87, 6.322], [-9.695, -8.378, 6.322], [-9.695, 2.637, 6.322], [-5.818, -5.89, 6.349], [-13.574, -5.89, 6.349], [-5.818, -0.383, 6.349], [-7.688, -5.351, 6.534], [-7.688, -10.859, 6.534], [-7.688, 0.156, 6.534], [-11.703, -5.351, 6.534], [-3.948, 0.156, 6.534], [-3.948, -5.351, 6.534], [-9.694, -5.35, 6.51], [-1.939, 0.157, 6.51], [-9.694, 0.157, 6.51], [-13.573, -2.79, 6.552], [-5.817, 2.717, 6.552], [-5.817, -2.79, 6.552], [-11.418, -1.52, 7.59], [-11.418, -7.027, 7.59], [-3.663, -1.52, 7.59], [-7.972, -1.52, 7.591], [-7.972, -7.027, 7.591], [-7.972, 3.988, 7.591], [-11.898, -4.327, 8.124], [-4.142, 1.181, 8.124], [-4.142, -4.327, 8.124], [-7.49, -9.834, 8.124], [-7.49, 1.181, 8.124], [-7.49, -4.326, 8.124], [-9.694, -0.07, 9.069], [-9.694, -5.577, 9.069], [-1.939, -0.07, 9.069], [-5.817, -7.89, 9.191], [-5.817, 3.125, 9.191], [-5.817, -2.382, 9.191], [-7.738, -2.735, 9.205], [-7.738, -8.243, 9.205], [-7.738, 2.772, 9.205], [-11.651, -2.735, 9.205], [-11.651, -8.243, 9.205], [-3.896, -2.735, 9.205], [-9.695, -3.085, 9.18], [-9.695, -8.593, 9.18], [-9.695, 2.422, 9.18], [-13.572, -5.502, 9.418], [-5.817, 0.006, 9.418], [-5.817, -5.502, 9.418], [-11.352, -1.256, 10.479], [-11.352, -6.764, 10.479], [-3.596, -1.256, 10.479], [-8.037, -1.256, 10.479], [-8.037, -6.764, 10.479], [-8.037, 4.251, 10.479], [-11.883, -3.992, 10.844], [-4.125, 1.52, 10.845], [-4.131, -3.991, 10.845], [-7.5, -9.499, 10.844], [-7.501, 1.52, 10.846], [-7.503, -3.99, 10.845], [-9.697, -2.759, 11.772], [-9.695, -8.267, 11.767], [-1.934, -2.755, 11.77], [-5.82, -5.868, 12.066], [-13.568, -5.868, 12.07], [-5.815, -0.356, 12.061], [-7.769, -5.528, 12.034], [-7.766, -11.035, 12.036], [-7.764, -0.015, 12.036], [-11.618, -5.53, 12.037], [-3.864, -0.017, 12.033], [-11.623, -0.016, 12.036], [-9.694, -5.174, 12.099], [-1.938, 0.33, 12.103], [-9.693, 0.339, 12.104], [-13.566, -2.848, 12.185], [-5.812, 2.658, 12.201], [-5.821, -2.841, 12.183], [-11.354, -1.61, 13.145], [-11.346, -7.126, 13.154], [-3.602, -1.614, 13.138], [-8.035, -1.61, 13.143], [-8.037, -7.119, 13.147], [-8.027, 3.891, 13.148], [-11.854, -4.354, 13.726], [-4.103, 1.149, 13.73], [-4.113, -4.361, 13.728], [-7.525, -9.863, 13.719], [-7.512, 1.148, 13.733], [-7.531, -4.361, 13.736], [-9.682, -0.067, 14.635], [-9.698, -5.57, 14.647], [-1.942, -0.092, 14.647], [-5.81, -8.069, 14.703], [-5.808, 2.952, 14.72], [-5.822, -2.551, 14.705], [-7.824, -2.668, 14.717], [-7.835, -8.191, 14.705], [-7.822, 2.839, 14.731], [-11.552, -2.663, 14.723], [-11.546, -8.18, 14.74], [-3.806, -2.682, 14.696], [-9.693, -3.186, 14.927], [-9.69, -8.731, 14.974], [-9.69, 2.306, 14.924], [-13.567, -5.657, 14.968], [-5.797, -0.148, 14.983], [-5.828, -5.676, 14.967], [-11.516, -1.099, 15.825], [-11.497, -6.624, 15.837], [-3.751, -1.164, 15.844], [-7.869, -1.121, 15.837], [-7.893, -6.662, 15.841], [-7.867, 4.41, 15.824], [-9.791, -4.069, 18.307], [-14.071, 0.677, 18.469], [-10.859, -0.789, 18.227], [-12.371, -6.733, 18.316], [-8.933, -7.601, 17.975], [-13.325, -3.38, 18.237], [-15.301, -9.128, 18.293], [-11.884, -10.093, 18.298], [-16.013, -5.7, 18.251], [-14.992, -12.56, 18.245], [-18.824, -8.049, 18.075], [-11.524, -2.508, 20.987], [-7.995, -3.408, 21.04], [-12.199, 1.11, 21.046], [-14.28, -4.962, 21.039], [-10.716, -5.939, 21.006], [-14.95, -1.464, 20.881], [-17.084, -7.428, 20.955], [-13.601, -8.477, 21.026], [-17.843, -3.92, 20.976], [-16.507, -10.888, 20.937], [-12.897, -11.957, 20.898], [-9.89, -4.062, 23.608], [-14.121, 0.444, 23.608], [-10.595, -0.557, 23.608], [-12.71, -6.565, 23.608], [-9.185, -7.567, 23.608], [-13.416, -3.061, 23.608], [-15.531, -9.069, 23.608], [-12.006, -10.07, 23.608], [-16.236, -5.564, 23.608], [-14.826, -12.574, 23.608], [-19.056, -8.068, 23.608], [-11.3, -2.56, 26.367], [-7.775, -3.561, 26.367], [-12.006, 0.945, 26.367], [-14.121, -5.063, 26.367], [-10.595, -6.065, 26.367], [-14.826, -1.559, 26.367], [-16.941, -7.567, 26.367], [-13.416, -8.568, 26.367], [-17.646, -4.062, 26.367], [-16.236, -11.072, 26.367], [-12.71, -12.073, 26.367]]}, "structure_relaxed_by_DFT": {"cell_angstrom": [[-7.755, 5.508, 0.0], [-7.755, -11.015, 0.0], [0.0, 0.0, 31.867]], "elements": ["O", "O", "O", "O", "O", "O", "La", "La", "La", "O", "O", "O", "Ga", "Ga", "Ga", "Ga", "Ga", "Ga", "O", "O", "O", "La", "La", "La", "O", "O", "O", "O", "O", "O", "O", "O", "O", "O", "O", "O", "La", "La", "La", "O", "O", "O", "Ga", "Ga", "Ga", "Ga", "Ga", "Ga", "O", "O", "O", "La", "La", "La", "O", "O", "O", "O", "O", "O", "O", "O", "O", "O", "O", "O", "La", "La", "La", "O", "O", "O", "Ga", "Ga", "Ga", "Ga", "Ga", "Ga", "O", "O", "O", "La", "La", "La", "O", "O", "O", "O", "O", "O", "O", "O", "O", "O", "O", "O", "La", "La", "La", "O", "O", "O", "Ga", "Ga", "Ga", "Ga", "Ga", "Ga", "O", "O", "O", "La", "La", "La", "O", "O", "O", "O", "O", "O", "Tl", "Tl", "Tl", "Tl", "Tl", "Tl", "Tl", "Tl", "Tl", "Tl", "Tl", "Tl", "Tl", "Tl", "Tl", "Tl", "Tl", "Tl", "Tl", "Tl", "Tl", "Tl", "Tl", "Tl", "Tl", "Tl", "Tl", "Tl", "Tl", "Tl", "Tl", "Tl", "Tl", "Tl", "Tl", "Tl", "Tl", "Tl", "Tl", "Tl", "Tl", "Tl", "Tl", "Tl"], "positions_angstrom": [[-11.711, -3.77, 5.5], [-3.956, 1.738, 5.5], [-3.956, -3.77, 5.5], [-7.678, -9.276, 5.5], [-7.678, 1.739, 5.5], [-7.678, -3.769, 5.5], [-9.695, -2.87, 6.322], [-9.695, -8.378, 6.322], [-9.695, 2.637, 6.322], [-5.818, -5.89, 6.349], [-13.574, -5.89, 6.349], [-5.818, -0.383, 6.349], [-7.688, -5.351, 6.534], [-7.688, -10.859, 6.534], [-7.688, 0.156, 6.534], [-11.703, -5.351, 6.534], [-3.948, 0.156, 6.534], [-3.948, -5.351, 6.534], [-9.694, -5.35, 6.51], [-1.939, 0.157, 6.51], [-9.694, 0.157, 6.51], [-13.573, -2.79, 6.552], [-5.817, 2.717, 6.552], [-5.817, -2.79, 6.552], [-11.418, -1.52, 7.59], [-11.418, -7.027, 7.59], [-3.663, -1.52, 7.59], [-7.972, -1.52, 7.591], [-7.972, -7.027, 7.591], [-7.972, 3.988, 7.591], [-11.898, -4.327, 8.124], [-4.142, 1.181, 8.124], [-4.142, -4.327, 8.124], [-7.49, -9.834, 8.124], [-7.49, 1.181, 8.124], [-7.49, -4.326, 8.124], [-9.694, -0.07, 9.069], [-9.694, -5.577, 9.069], [-1.939, -0.07, 9.069], [-5.817, -7.89, 9.191], [-5.817, 3.125, 9.191], [-5.817, -2.382, 9.191], [-7.738, -2.735, 9.205], [-7.738, -8.243, 9.205], [-7.738, 2.772, 9.205], [-11.651, -2.735, 9.205], [-11.651, -8.243, 9.205], [-3.896, -2.735, 9.205], [-9.695, -3.085, 9.18], [-9.695, -8.593, 9.18], [-9.695, 2.422, 9.18], [-13.572, -5.502, 9.418], [-5.817, 0.006, 9.418], [-5.817, -5.502, 9.418], [-11.352, -1.256, 10.479], [-11.352, -6.764, 10.479], [-3.596, -1.256, 10.479], [-8.037, -1.256, 10.479], [-8.037, -6.764, 10.479], [-8.037, 4.251, 10.479], [-11.888, -3.988, 10.817], [-4.13, 1.524, 10.82], [-4.133, -3.985, 10.819], [-7.506, -9.496, 10.817], [-7.508, 1.523, 10.818], [-7.507, -3.986, 10.819], [-9.7, -2.76, 11.796], [-9.698, -8.268, 11.799], [-1.935, -2.756, 11.799], [-5.82, -5.866, 11.964], [-13.574, -5.863, 11.976], [-5.821, -0.355, 11.957], [-7.759, -5.512, 12.036], [-7.76, -11.024, 12.037], [-7.758, -0.004, 12.036], [-11.633, -5.517, 12.035], [-3.882, -0.004, 12.035], [-11.636, -0.002, 12.037], [-9.696, -5.161, 12.074], [-1.942, 0.346, 12.076], [-9.699, 0.352, 12.077], [-13.573, -2.824, 12.177], [-5.822, 2.677, 12.194], [-5.822, -2.818, 12.178], [-11.375, -1.6, 13.11], [-11.377, -7.114, 13.113], [-3.621, -1.604, 13.098], [-8.028, -1.604, 13.101], [-8.018, -7.109, 13.108], [-8.011, 3.903, 13.12], [-11.895, -4.341, 13.692], [-4.154, 1.158, 13.7], [-4.156, -4.348, 13.7], [-7.5, -9.847, 13.689], [-7.493, 1.158, 13.697], [-7.493, -4.349, 13.704], [-9.692, -0.05, 14.64], [-9.705, -5.572, 14.646], [-1.954, -0.069, 14.644], [-5.82, -8.047, 14.694], [-5.82, 2.972, 14.704], [-5.826, -2.512, 14.689], [-7.818, -2.654, 14.68], [-7.825, -8.173, 14.68], [-7.819, 2.848, 14.719], [-11.568, -2.655, 14.692], [-11.58, -8.166, 14.705], [-3.837, -2.658, 14.67], [-9.695, -3.173, 14.792], [-9.704, -8.686, 14.794], [-9.705, 2.349, 14.783], [-13.577, -5.616, 15.036], [-5.823, -0.085, 15.095], [-5.831, -5.642, 15.059], [-11.513, -1.104, 15.774], [-11.512, -6.611, 15.781], [-3.759, -1.124, 15.779], [-7.891, -1.114, 15.774], [-7.907, -6.648, 15.789], [-7.88, 4.425, 15.779], [-9.93, -3.963, 18.179], [-14.144, 0.665, 18.411], [-10.782, -0.626, 18.257], [-12.495, -6.616, 18.337], [-9.005, -7.532, 18.046], [-13.444, -3.142, 18.135], [-15.434, -8.988, 18.054], [-11.93, -9.994, 18.21], [-16.13, -5.635, 18.246], [-15.0, -12.524, 18.286], [-19.043, -7.997, 18.054], [-11.414, -2.6, 20.813], [-7.906, -3.549, 20.86], [-12.072, 1.034, 20.839], [-14.208, -4.99, 20.835], [-10.598, -6.021, 20.816], [-14.863, -1.545, 20.771], [-17.032, -7.572, 20.748], [-13.549, -8.57, 20.801], [-17.767, -3.986, 20.786], [-16.341, -10.954, 20.805], [-12.768, -11.999, 20.779], [-9.87, -4.047, 23.27], [-14.1, 0.459, 23.27], [-10.575, -0.542, 23.27], [-12.69, -6.551, 23.27], [-9.165, -7.552, 23.27], [-13.395, -3.046, 23.27], [-15.51, -9.054, 23.27], [-11.985, -10.056, 23.27], [-16.215, -5.549, 23.27], [-14.805, -12.559, 23.27], [-19.036, -8.053, 23.27], [-11.28, -2.545, 26.028], [-7.755, -3.547, 26.028], [-11.985, 0.96, 26.028], [-14.1, -5.049, 26.028], [-10.575, -6.05, 26.028], [-14.805, -1.544, 26.028], [-16.92, -7.552, 26.028], [-13.395, -8.554, 26.028], [-17.626, -4.047, 26.028], [-16.215, -11.057, 26.028], [-12.69, -12.058, 26.028]]}, "run_times": ["search of a film's placings with PET-MAD (164 atoms): 115 s on 16 vCPUs (AMD EPYC).", "r²SCAN+rVV10 relaxation of a slab, 5 runs (44 to 164 atoms): 84 to 976 s each on 16 vCPUs (AMD EPYC, Intel Xeon).", "r²SCAN+rVV10 levels of a slab (164 atoms): 134 s on 16 vCPUs (Intel Xeon)."]}